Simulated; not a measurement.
{"formula": "Mg2ZnTe3", "space_group": "Cc", "property": "Bader charges", "method": {"name": "r²SCAN+rVV10, with Bader's analysis of the density", "program": "our DFT code", "known_error": "In our tests on over 100 crystals, our DFT code's and VASP's mean charges of an element differed by 0.01 e in the median, and by about 0.3 e at most, in perchlorates, where our DFT code's match a calculation with all the electrons."}, "notes": ["Sites are numbered by element in the order of the structure's list, and are given only where an element's atoms differ by 0.05 e or more.", "A Bader charge is not an oxidation state: in a salt it's usually smaller, and in an alloy it also counts how the atoms share the space.", "Our own script averages the atoms' charges, and gives any maximum of the density on a bond between two like atoms of a non-metal or metalloid to those atoms.", "The values leave out spin–orbit coupling.", "The remaining notes are on the crystal's structure and ground state.", "The gap in r²SCAN+rVV10 is typically 20 to 30% too narrow, by our tests.", "With spin–orbit coupling a gap in r²SCAN+rVV10 is usually too narrow, so it needn't be nearer the real one than the gap without."], "values": {"mean_charges_e": {"Mg": 1.6, "Zn": 0.63, "Te": -1.28}, "charges_of_unlike_sites_e": {"Te1": -1.36, "Te2": -1.36, "Te3": -1.11}, "mean_basin_volumes_Å3": {"Mg": 7.6, "Zn": 17.1, "Te": 52.4}}, "structure": {"cell": {"a": 7.737, "b": 13.444, "c": 7.714, "beta": 109.17}, "sites": [["Mg", "4a", 0, 0.0841, 0], ["Mg", "4a", 0.0006, 0.253, 0.5006], ["Zn", "4a", 0.0012, 0.4199, 0.0014], ["Te", "4a", 0.3633, 0.4159, 0.1189], ["Te", "4a", 0.3799, 0.2421, 0.6199], ["Te", "4a", 0.3824, 0.077, 0.1364]], "relaxed_in": "r²SCAN+rVV10", "starting_structure": "a calculated one from the Alexandria database"}, "ground_state": {"method": "r²SCAN+rVV10", "program": "our DFT code", "energy_above_hull_meV_per_atom": 14, "magnetic_order": "none"}, "run_times": {"this_property": ["Our DFT code, r²SCAN+rVV10 single point with Bader charges (12 atoms, 5×5×5 k-mesh): 16 s on 16 vCPUs (AMD EPYC)."]}}